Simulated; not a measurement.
{"formula": "MgZnTeSe", "space_group": "R3m", "property": "electronic permittivity and Born charges", "method": {"name": "HSE06 perturbation theory, with the ions held, on the structure from r²SCAN+rVV10", "program": "dft", "known_error": "In our tests of HSE06 on 19 crystals without moments, the electronic permittivity was typically 2% from the measured one, and at worst 35% too low."}, "notes": ["Those differ slightly, which adds to the error of any difference between the runs, and can by itself fail a check.", "The indices and the reflectance, at normal incidence, hold well below the gap and above the vibrations, and the polarisability is by Clausius and Mossotti's relation. A single permittivity is a mean over directions, and the single index and the reflectance follow from the mean electronic permittivity. The principal indices are listed lowest first, and the birefringence is their spread.", "Tensors have x along a and y in the plane of a and b, and a Born tensor is that of the atom at its site's listed position, with a row for each direction of the field.", "The structure's stability wasn't tested in HSE06.", "The values leave out spin–orbit coupling.", "The remaining notes are on the crystal's structure and ground state.", "The gap in r²SCAN+rVV10 is typically 20 to 30% too narrow, by our tests.", "With spin–orbit coupling a gap in r²SCAN+rVV10 is usually too narrow, so it needn't be nearer the real one than the gap without."], "values": {"electronic_permittivity": 5.65, "refractive_index": 2.38, "principal_refractive_indices": [2.332, 2.399, 2.399], "birefringence": 0.066, "reflectance_below_the_gap": 0.166, "electronic_polarisability_Å3_per_formula_unit": 15.8, "electronic_permittivity_tensor": [[5.75, 0, 0], [0, 5.75, 0], [0, 0, 5.44]], "born_charges_e": [{"site": "Mg", "mean": 1.98, "tensor": [[1.89, 0, 0], [0, 1.89, 0], [0, 0, 2.17]]}, {"site": "Zn", "mean": 1.96, "tensor": [[2.04, 0, 0], [0, 2.04, 0], [0, 0, 1.79]]}, {"site": "Te", "mean": -1.9, "tensor": [[-2.01, 0, 0], [0, -2.01, 0], [0, 0, -1.69]]}, {"site": "Se", "mean": -2.03, "tensor": [[-1.92, 0, 0], [0, -1.92, 0], [0, 0, -2.26]]}]}, "structure": {"cell": {"a": 4.263, "c": 20.817}, "sites": [["Mg", "3a", 0, 0, 0], ["Zn", "3a", 0, 0, 0.4881], ["Te", "3a", 0, 0, 0.8654], ["Se", "3a", 0, 0, 0.37]], "relaxed_in": "r²SCAN+rVV10", "starting_structure": "a calculated one, made by putting other elements into a structure from the Materials Project or the Crystallography Open Database and relaxing it with the learned potential PET-OMat"}, "ground_state": {"method": "r²SCAN+rVV10", "program": "dft", "energy_above_hull_meV_per_atom": 38, "magnetic_order": "none"}, "run_times": {"this_property": ["HSE06 single point (4 atoms, 32 k-points): 8 s on 16 vCPUs (AMD EPYC).", "HSE06 DFPT permittivity and Born charges with their ground state (4 atoms, 32 k-points): 82 s on 16 vCPUs (AMD EPYC).", "HSE06 DFPT permittivity and Born charges with their ground state (4 atoms, 196 k-points, 256-point k-mesh for the field's response in a reduced basis, 1,944-point k-mesh for the sum of the electric susceptibility, 3×3×3 k-mesh for the exact exchange in that response): 14 min on 32 vCPUs (Intel Xeon).", "r²SCAN DFPT permittivity and Born charges with their ground state (4 atoms, 32 k-points): 28 s on 4 vCPUs (AMD EPYC).", "r²SCAN DFPT permittivity and Born charges with their ground state (4 atoms, 196 k-points, further k-points of its own for the field's response): 57 s on 4 vCPUs (Intel Xeon Platinum 8488C).", "Together these used 8.1 vCPU-hours."]}}